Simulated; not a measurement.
{"formula": "CsKAuSb", "space_group": "P2_1/m", "property": "band gap", "method": {"name": "HSE06, without phonons or spin–orbit coupling, but for the values that name the coupling", "program": "dft", "known_error": "In our tests on 150 semiconductors to which it gave 1 to 4 eV, HSE06 missed the measured gap by 0.3 eV on average, and was up to about 1 eV too narrow in ionic ones."}, "notes": ["The change that spin–orbit coupling makes to the gap is from HSE06 made self-consistent with it.", "In our tests on 16 gaps under 4 eV, HSE06 with the coupling was 0.2 eV narrower than measured on average, and it can be 1 eV narrower in an ionic crystal.", "Coordinates of k are in the reciprocal axes of the conventional cell."], "values": {"band_gap_eV": 1.18, "gap_type": "indirect", "valence_top_at": "zone-boundary point k = (0, 0, 0.5)", "conduction_bottom_at": "Γ", "least_direct_gap_eV": 1.3, "least_direct_gap_at": "zone-boundary point k = (0, 0, 0.5)", "band_gap_with_spin_orbit_eV": 1.12, "least_direct_gap_with_spin_orbit_eV": 1.23}, "structure": {"cell": {"a": 6.27, "b": 6.728, "c": 7.402, "beta": 110.18}, "sites": [["Cs", "2e", 0.4491, 0.25, 0.8521], ["K", "2e", 0.805, 0.25, 0.5414], ["Au", "2a", 0, 0, 0], ["Sb", "2e", 0.2009, 0.25, 0.285]], "relaxed_in": "r²SCAN+rVV10", "starting_structure": "a calculated one from the Open Quantum Materials Database"}, "ground_state": {"method": "r²SCAN+rVV10", "program": "dft", "energy_above_hull_meV_per_atom": 0, "band_gap_eV": 0.93, "band_gap_with_spin_orbit_eV": 0.87, "magnetic_order": "none"}, "run_times": {"this_property": ["HSE06 single point with band energies, 2 runs (8 atoms, bands at 1 k-point): 16 s (20 k-points) and 20 s (48 k-points) on 16 vCPUs (Intel Xeon).", "HSE06+SOC single point with band energies (8 atoms, 20 k-points, bands at 1 k-point): 68 s on 16 vCPUs (Intel Xeon).", "Together these used 28 vCPU-minutes."]}}